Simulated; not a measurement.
{"formula": "Cr2Te2Se", "space_group": "R-3m", "property": "refractive index and optical absorption", "method": {"name": "r²SCAN+rVV10 by independent particles, moved to HSE06's gap, without excitons, local fields, phonons or spin–orbit coupling", "program": "dft", "known_error": "In our test on PbTe, whose gap spin–orbit coupling nearly closes, this method falsely made it a solar cell of 28% efficiency."}, "notes": ["In a magnet one shift for all transitions is crude, and those within an ion's own shell, which colour many such crystals, are missing. Local fields would lower the index and the absorption most for light polarised perpendicular to its layers. In our tests on four layered semiconductors, that index less the one within the layers was 0.2 to 0.6 too high, so a large birefringence may be half the real one, and a small one many times too small or of the wrong sign. If p, d or f levels of Te form a band edge, spin–orbit coupling mixes them, which can brighten a weak or forbidden transition, though not one that parity forbids.", "Spin–orbit coupling, which is left out, narrows the band gap by an estimated 0.23 eV, and may move the onsets by as much. A solar cell's efficiency could be far from this one.", "HSE06 can open a false gap in a magnetic chalcogenide, pnictide or intermetallic compound of V, Cr, Fe, Co or Ni that is really a metal, or make a real gap far too wide: in one of our tests three times the measured one.", "The onsets share the error of HSE06's gap. In our tests on 44 magnetic insulators of 3d metals, HSE06 missed the measured gap, mostly an edge of absorption, by 0.7 eV on average, and was usually too wide.", "Coordinates of k are in the reciprocal axes of the conventional cell.", "The remaining notes are on the crystal's structure and ground state.", "Without a U, the gap in r²SCAN+rVV10 of a compound with moments on an open d shell can be several times too narrow.", "With spin–orbit coupling a gap in r²SCAN+rVV10 is usually too narrow, so it needn't be nearer the real one than the gap without.", "r²SCAN+rVV10 can choose the wrong magnetic order, or give one to a crystal that really has none."], "caution": "Some of these results are doubtful; see the notes after them.", "values": {"refractive_index_at_long_wavelengths": 3.6, "electronic_permittivity": 13.0, "refractive_index_at_589_nm": 4.48, "refractive_index_at_589_nm_by_polarisation": {"across c": 4.78, "along c": 3.82}, "birefringence_at_long_wavelengths": 0.251, "birefringence_at_589_nm": 0.959, "abbe_number": null, "onset_of_direct_absorption_at_1_per_μm_eV": 1.54, "onset_above_band_gap_eV": 0.81, "onset_of_direct_absorption_at_10_per_μm_eV": 1.71, "direct_absorption_at_589_nm_per_μm": 24, "efficiency_of_an_ideal_solar_cell_0.5_μm_thick_by_direct_absorption_percent": 11.0}, "structure": {"cell": {"a": 3.802, "c": 28.429}, "sites": [["Cr", "6c", 0, 0, 0.3864], ["Te", "6c", 0, 0, 0.2259], ["Se", "3a", 0, 0, 0]], "relaxed_in": "r²SCAN+rVV10", "starting_structure": "a calculated one from the Alexandria database"}, "ground_state": {"method": "r²SCAN+rVV10", "program": "dft", "energy_above_hull_meV_per_atom": 52, "magnetic_order": "antiferromagnetic"}, "notes_on_the_results": {"notes": ["Spin–orbit coupling takes much of r²SCAN+rVV10's gap, so this spectrum, which lacks it, may be far from the real one.", "Every transition is moved up by 0.41 eV, which makes the least direct gap 1.54 eV, as in HSE06. The band gap in HSE06 is 0.73 eV, and without phonons nothing is absorbed between the two.", "The transition across r²SCAN+rVV10's least direct gap, at a point near k = (0, 0.2, 0.82), is weak: its Kane energy 2|p|²/m is 0.95 eV, as a mean over polarisations (0.40 across c and 2.1 along c). The first transition at that point whose mean Kane energy is 1 eV or more lies 0.83 eV higher.", "The polarisations' onsets lie close together: their spread, from where one reaches 1 per μm to where all do, is 0.01 eV.", "Up to 9 eV, the mean ε₂, smoothed by 0.1 eV, has a peak of 18 at 2.4 eV.", "Light of 589 nm lies above the direct gap, so the index there is the real part of a complex one, which we haven't tested and which can change fast with the wavelength. The mean index doesn't rise from 656 nm to 486, where it is 4.51 and 3.97, so it has no Abbe number.", "Sunlight (AM1.5G) offers 58.8 mA/cm² above the band gap of 0.73 eV, of which a film 500 nm thick on a mirror, with no reflection at its front, absorbs 27.5 by direct transitions. With only the radiative loss of a perfect absorber with that gap, a film's efficiency would be 11.0%. With so indirect a gap a real film also absorbs with a phonon's help, as silicon does, and could be far more efficient."]}, "run_times": {"this_property": ["HSE06 single point with band energies, 2 runs (5 atoms, 100 k-points, bands at 4 k-points, spin-polarised): 43 to 50 s each on 16 vCPUs (AMD EPYC).", "PBEsol+U single point, 6 runs (5 atoms, 25 k-points, spin-polarised): 5 to 9 s each on 4 vCPUs (AMD EPYC), summing to 43 s.", "PBEsol+U search for the lowest filling of the orbitals (5 atoms, 25 k-points, spin-polarised, light settings): 3 s on 4 vCPUs (AMD EPYC).", "r²SCAN+rVV10 single point with independent-particle optics (5 atoms, 432 k-points, 71 bands, k·p interpolation between the k-points, spin-polarised): 62 s on 4 vCPUs (AMD EPYC).", "r²SCAN+rVV10 single point with independent-particle optics (5 atoms, 432 k-points, 1 k-point for the optics, 19 empty bands, spin-polarised): 55 s on 4 vCPUs (AMD EPYC).", "Together these used 36 vCPU-minutes."]}}